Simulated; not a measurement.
{"formula": "Rb4PdSi2O7", "space_group": "P-1", "property": "band gap", "method": {"name": "HSE06, without phonons or spin–orbit coupling, but for the values that name the coupling", "program": "dft", "known_error": "We have no test on such crystals, and in our tests on nine compounds of Pd, Pt or Ir without moments, none an oxide, fluoride or chloride, HSE06 missed the measured gap by 0.3 eV on average, either way."}, "notes": ["If this gap lies between the filled and the empty d levels of Pd, excitations within that shell can absorb light far below it.", "HSE06's band edges were sought on its k-mesh, at points where the ground state's bands lie at or near their edges, and where its own levels pointed to a narrower gap. So a place that symmetry doesn't fix is usually taken from those bands, and is only rough.", "Coordinates of k are in the reciprocal axes of the conventional cell."], "structure": {"cell": {"a": 6.245, "b": 7.184, "c": 7.205, "alpha": 114.52, "beta": 107.76, "gamma": 99.19}, "sites": [["Rb", "2i", 0.1763, 0.783, 0.4162], ["Rb", "2i", 0.439, 0.7255, 0.957], ["Pd", "1a", 0, 0, 0], ["Si", "2i", 0.2884, 0.2808, 0.4275], ["O", "1h", 0.5, 0.5, 0.5], ["O", "2i", 0.0292, 0.2755, 0.2715], ["O", "2i", 0.3026, 0.2688, 0.6463], ["O", "2i", 0.3256, 0.0711, 0.2416]], "relaxed_in": "r²SCAN", "starting_structure": "a calculated one from the Open Quantum Materials Database"}, "values": {"band_gap_eV": 4.01, "gap_type": "indirect", "valence_top_at": "zone-boundary point k = (0, 0, 0.5)", "conduction_bottom_at": "zone-boundary point k = (0, 0.5, −0.5)", "least_direct_gap_eV": 4.14, "least_direct_gap_at": "near k = (0.2, −0.47, 0.47)", "band_gap_with_spin_orbit_eV": 3.99}, "ground_state": {"method": "r²SCAN", "program": "dft", "energy_above_hull_meV_per_atom": 0, "band_gap_eV": 2.42, "magnetic_order": "none"}, "notes_on_the_results": {"notes": ["The gap with spin–orbit coupling is HSE06's, less the 0.02 eV that the coupling takes from the gap in r²SCAN on this structure."]}, "run_times": {"this_property": ["HSE06 single point with band energies (14 atoms, 45 k-points, bands at 7 k-points): 24 s on 16 vCPUs (Intel Xeon).", "r²SCAN+SOC single point with band energies (14 atoms, 45 k-points, with a search for the band edges over many further k-points): 9 s on 16 vCPUs (AMD EPYC).", "Together these used 8.8 vCPU-minutes.", "Of these, the runs added for a study of the band edges with spin–orbit coupling (methods run: r²SCAN+SOC) used 2.4 vCPU-minutes.", "A calculation may also rest on runs that weren't added for it."]}}